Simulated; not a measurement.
{"formula": "NaGaSeS", "space_group": "Cc", "property": "orbital make-up of the electronic states", "method": {"name": "r²SCAN+rVV10, with Löwdin's projections of the states", "program": "our DFT code", "known_error": "In our tests on 61 crystals, our DFT code and VASP agreed within 0.05 eV on a centre and 1 point on a share nine times in ten, but another choice of orbitals often changes a share by 10 to 60% of itself, and typically moves a centre by 0.1 eV, or by 0.3 for an early metal's d and 0.7 for a metal's p."}, "notes": ["Our DFT code projects the states on free atoms' orbitals, made orthogonal by Löwdin's method, and our own script averages over energy, so counts and shares are approximate.", "A shell's centre is the mean energy of the middle 80% of its filled states, over all its element's atoms, and its marks are the means around their 10% and 90% points. Its count includes its share of the bonds, so a formally empty shell has one too.", "Energies are from the valence-band top, and states are counted down to −17 eV. A shell may have gaps between its marks, so its centre is a mean and needn't be a level. Weight in a distant band can pull a mark far out, and the centre too.", "The shares of the highest filled and the lowest empty state are means over any states that are degenerate with them. Those within 0.3 eV can differ, since a flatter band nearby can outweigh that state.", "These states are calculated without spin–orbit coupling, which would split Se 4p.", "The remaining notes are on the crystal's structure and ground state.", "The gap in r²SCAN+rVV10 is typically 20 to 30% too narrow, by our tests."], "caution": "Some of these results are doubtful; see the notes after them.", "values": {"filled_shells": {"Ga 4s": {"electrons_per_atom": 1.0, "centre_eV": -7.15, "lower_mark_eV": -12.9, "upper_mark_eV": -4.1}, "Ga 4p": {"electrons_per_atom": 1.7, "centre_eV": null, "lower_mark_eV": null, "upper_mark_eV": -1.5}, "Se 4p": {"electrons_per_atom": 4.7, "centre_eV": -1.63, "lower_mark_eV": -4.4, "upper_mark_eV": -0.5}, "S 3p": {"electrons_per_atom": 4.8, "centre_eV": -2.05, "lower_mark_eV": -4.9, "upper_mark_eV": -0.7}}, "shares_within_0.3_eV_of_the_valence_band_top_percent": {"Se 4p": 57, "S 3p": 38, "Ga 4p": 1, "the rest": 3}, "shares_within_0.3_eV_of_the_conduction_band_bottom_percent": {"Ga 4s": 23, "Se 4p": 11, "S 3p": 9, "Ga 4p": 1, "the rest": 57}, "shares_of_the_highest_filled_state_percent": {"Se 4p": 56, "S 3p": 42, "the rest": 2}, "shares_of_the_lowest_empty_state_percent": {"Ga 4s": 21, "Se 4p": 9, "S 3p": 6, "the rest": 64}}, "structure": {"cell": {"a": 8.824, "b": 9.559, "c": 6.17, "beta": 133.45}, "sites": [["Na", "4a", 0, 0.1319, 0], ["Ga", "4a", -0.0178, 0.3811, 0.4254], ["Se", "4a", 0.1208, 0.155, 0.6568], ["S", "4a", 0.0728, 0.4094, 0.161]], "relaxed_in": "r²SCAN+rVV10", "starting_structure": "a calculated one, made by putting other elements into a structure from the Materials Project or the Crystallography Open Database and relaxing it with the learned potential PET-OMat"}, "ground_state": {"method": "r²SCAN+rVV10", "program": "our DFT code", "energy_above_hull_meV_per_atom": 5, "magnetic_order": "none"}, "notes_on_the_results": {"notes": ["Part of Ga 4p lies far down, among the s bands, which pull its lower mark down to −12.2 eV, and can pull its centre too, which comes out at −5.44 eV, so neither is given as a value.", "The rest of the states lies in shells that aren't named, such as most elements' outer s, or in no orbital, as between the atoms. At the conduction-band bottom it is so large that the named shells are a poor description. Most metals' empty p shells aren't projected on, so their neighbours' counts and shares take in part of that weight.", "The remaining notes are on the crystal's structure and ground state.", "The crystal's relaxation moved far from the starting structure."]}, "run_times": {"this_property": ["Our DFT code, r²SCAN+rVV10 single point with density of states (8 atoms, 6×6×6 k-mesh, 12×12×12 k-mesh for the density of states): 79 s on 16 vCPUs (Intel Xeon)."]}}